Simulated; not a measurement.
{"formula": "BaSrAuAs", "space_group": "F-43m", "property": "effective masses", "method": {"name": "r²SCAN+rVV10 without spin–orbit coupling or phonons, as the bare bands' conductivity masses, averaged over each edge's carriers at 300 K", "program": "The DFT code and BoltzTraP2 26.3.1", "known_error": "In our tests against HSE06 with spin–orbit coupling, r²SCAN's mean masses were 8% off for the electrons of 12 semiconductors and 13% off for the holes of nine, which were mostly too light."}, "notes": ["The distance to the next band is the least at one k-point, among the states within 0.1 eV of the edge.", "Spin–orbit coupling on its heavy atoms can change the masses markedly.", "Coordinates of k are in the reciprocal axes of the conventional cell."], "caution": "The crystal's structure or ground state is in some doubt; see the notes after the results.", "structure": {"cell": {"a": 7.752}, "sites": [["Ba", "4a", 0, 0, 0], ["Sr", "4b", 0.5, 0.5, 0.5], ["Au", "4c", 0.25, 0.25, 0.25], ["As", "4d", 0.75, 0.75, 0.75]], "relaxed_in": "r²SCAN+rVV10", "starting_structure": "a calculated one from the Alexandria database"}, "values": {"electron_mass_mₑ": 0.17, "electron_density_of_states_mass_mₑ": 0.89, "effective_density_of_conduction_states_at_300_K_per_cm3": 2.1e+19, "conduction_bottom_at": "near k = (0.44, 0, 0)", "distance_to_the_next_conduction_band_eV": 1.11, "hole_mass_mₑ": 0.31, "hole_density_of_states_mass_mₑ": 1.5, "effective_density_of_valence_states_at_300_K_per_cm3": 4.5e+19, "valence_top_at": "L", "distance_to_the_next_valence_band_eV": 0.8}, "ground_state": {"method": "r²SCAN+rVV10", "program": "dft", "energy_above_hull_meV_per_atom": 44, "magnetic_order": "none"}, "notes_on_the_results": {"notes": ["The remaining notes are on the crystal's structure and ground state.", "At its size, the gap in r²SCAN+rVV10 is typically 20 to 40% too narrow, by our tests, and can be under half the real one."]}, "run_times": {"this_property": ["r²SCAN+rVV10 single point with band energies, 6 runs (4 atoms, 6×6×6 k-mesh): from 11 s (bands at 22 k-points) to 18 s (bands at 320 k-points) on 4 vCPUs (AMD EPYC), summing to 84 s.", "BoltzTraP2, band interpolation and Boltzmann transport (4 atoms, 2 bands, 565 irreducible k-points): 17 s on 4 vCPUs (AMD EPYC).", "Together these used 6.7 vCPU-minutes."]}}